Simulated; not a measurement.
{"material": "amorphous SiO₂/largely crystalline HfO₂ with an oxide layer of 75% Gd and 25% Mg", "family": "dipole layers between amorphous silica and largely crystalline hafnia", "design": {"dopant": "Gd", "codopant": "Mg", "share": 25}, "added_cations_1e14_per_cm2": {"Gd": 5.44, "Mg": 1.81}, "method": "Learned potentials made this structure. NEP89 quenched the two films, and PET-MAD relaxed them, and then, with every mass set to 25 u, melted the middle of the stack at 5000 K, held it at 3200 K for 4.5 ps, cooled it to 1400 K in 9 ps and then to 100 K, and relaxed it. r²SCAN in VASP at 420 eV (PAW, Γ point, dipole correction) then relaxed it for up to 12 steps, towards 0.12 eV/Å. Atoms tagged 0 stayed where the potentials put them, and those tagged 2 moved as one body. A threshold shift is the vacuum step of a blank, which is the same stack with a layer of HfO₂, less this stack's. The learned potential is poor for open 4f shells, so it melted Y in place of Gd, and only the DFT relaxation tells the two apart. There Gd is trivalent, with its 4f electrons held in the core, so their levels are left out of the gap. Our DFT code has no PAW file of Eu, Gd or Yb with 4f in the core, so VASP calculated these cells. The undoped ones are our DFT code's.", "check_against_measurements": "This method missed its check: for six elements, differences between mean shifts were 0.32 V off, where 0.25 was allowed and predicting no change gives 0.44. That supports a large change's direction, and not its size. The other quantities are unchecked. Measured with Gd alone, in other stacks: about −0.35 V from a cap of unknown dose, though +0.11 V without the gate's silicon overlayer (Caraveo-Frescas et al., Applied Physics Letters, 2012).", "limits": "There is no silicon channel, gate metal or fixed charge, and the layer was put at the interface by hand. The potentials have no explicit long-range electrostatics. PET-MAD's energies favour large dipoles more than r²SCAN's do, so it probably exaggerates differences between layers. The slab's free faces can set its gap. The melt's height is fixed by an assumed volume for each oxide, which the added thickness mostly repeats.", "note": "This is one small glass. Its step scatters from glass to glass by 0.6 to 1.2 V, depending on the layer, so only the mean of many is a prediction. A state's shares are of its weight inside VASP's PAW spheres, and another division would give other shares.", "zero_of_the_shifts": "The blank only adds HfO₂ to HfO₂, which should shift nothing, yet its vacuum step lies 0.26 ± 0.05 V from that of the stack with no layer, for an unknown cause. So the zero of these shifts is unsure by about that much, and those from the blank were mostly more negative than the measured ones.", "threshold_shift_of_all_cells_V": {"mean": -0.456, "standard_error": 0.075, "cells": 126, "mean_from_the_stack_with_no_layer": -0.186}, "r2SCAN": {"vacuum_step_hafnia_less_silica_eV": -1.423, "slab_gap_eV": 4.485, "highest_filled_state_shares": {"Si": 0.0, "O": 0.94, "Hf": 0.01, "Gd": 0.04, "Mg": 0.0}, "lowest_empty_state_shares": {"Si": 0.0, "O": 0.16, "Hf": 0.79, "Gd": 0.05, "Mg": 0.01}, "threshold_shift_V": -0.882, "largest_force_left_eV_per_angstrom": 0.242, "dopants": {"Gd": {"effective_coordination_number": 4.9, "oxygen_bond_angstrom": 2.276, "share_of_its_oxygens_on_Si": 0.58, "share_of_its_oxygens_on_Hf": 0.42}, "Mg": {"effective_coordination_number": 4.13, "oxygen_bond_angstrom": 2.011, "share_of_its_oxygens_on_Si": 0.11, "share_of_its_oxygens_on_Hf": 0.78}}, "Si_O_Si_bridges": 40, "oxygens_on_one_Si": 16, "O_O_bonds": 0}, "structure_from_the_learned_potentials": {"cell_angstrom": [10.5, 10.5, 29.0], "elements": "Si O Si Si Si O O Si O O Si O O O O O Si O Si O O O O Si O Si Si O O O O Si O O O Si Si Si O O O Si Si Si Si O Si O O O O O O Si O O Si O O O O O O O O O Si O O Si O O Hf Hf O O O O Hf O Hf O O O O O O O Hf O O O O Hf Hf O O O Hf Hf O O Hf Hf O O O Hf O O O O O O O Hf Hf O Hf O O O O O O O O Hf O Hf O Hf Hf O O Hf O Hf O Hf O Hf Hf O Gd Gd Mg O Gd O Gd O Gd O O O O O O Mg O Gd O", "tags": "0001010000011000011101010110001101000011101101101010110000110100111010112122212111221112112122221221222122112211222122111122111212112112212211111111111111111111111", "positions_angstrom": [[4.517, 4.554, 6.32], [3.075, 4.313, 7.013], [4.161, 9.939, 6.337], [5.566, 0.718, 11.408], [8.043, 7.101, 6.402], [4.331, 0.572, 10.348], [4.951, 3.144, 5.663], [3.866, 0.668, 8.818], [1.1, 3.578, 8.68], [8.564, 9.489, 8.768], [5.426, 1.963, 6.68], [9.275, 10.001, 11.11], [0.858, 1.273, 11.721], [9.339, 2.092, 8.408], [1.422, 2.11, 6.572], [8.844, 5.83, 5.806], [1.598, 0.598, 7.153], [5.29, 1.962, 12.354], [1.297, 0.112, 12.776], [6.961, 0.693, 10.471], [9.036, 8.365, 6.464], [4.639, 4.951, 12.053], [6.899, 2.22, 7.246], [9.55, 3.014, 14.822], [2.257, 0.732, 8.632], [5.011, 6.314, 11.328], [7.962, 9.936, 10.166], [7.51, 6.721, 7.9], [4.508, 1.939, 8.034], [8.569, 0.456, 6.511], [9.859, 7.407, 11.915], [6.659, 8.563, 12.161], [5.689, 4.797, 7.426], [1.818, 4.643, 17.542], [2.621, 10.382, 6.117], [6.006, 6.187, 8.199], [9.541, 4.578, 6.521], [8.461, 1.982, 7.027], [3.756, 7.398, 11.338], [5.628, 6.13, 9.797], [7.133, 8.619, 10.62], [9.264, 9.726, 7.301], [1.7, 4.108, 15.955], [5.464, 5.206, 16.015], [1.624, 3.633, 7.127], [1.845, 7.178, 13.264], [9.454, 8.886, 12.267], [5.227, 0.574, 5.865], [6.103, 7.078, 12.337], [0.638, 4.596, 6.262], [1.862, 3.722, 12.319], [5.017, 7.252, 7.478], [10.437, 9.74, 13.296], [2.994, 8.128, 12.584], [9.304, 4.631, 8.155], [4.519, 5.859, 5.329], [5.155, 7.275, 5.852], [0.322, 10.137, 7.346], [7.991, 8.892, 13.114], [2.265, 9.515, 12.077], [6.736, 7.377, 5.468], [8.644, 1.709, 15.126], [4.384, 8.617, 5.43], [4.37, 9.854, 7.976], [1.856, 0.827, 14.079], [10.085, 3.409, 10.686], [0.565, 2.856, 11.944], [8.979, 3.137, 6.005], [3.907, 8.39, 13.897], [10.008, 3.449, 9.04], [1.312, 5.376, 15.087], [10.101, 3.085, 13.286], [3.699, 2.744, 22.151], [1.905, 6.335, 19.502], [8.942, 1.333, 21.666], [3.701, 1.372, 23.626], [1.952, 3.862, 21.849], [5.474, 2.382, 17.928], [0.2, 2.748, 22.146], [7.155, 2.398, 20.069], [5.501, 1.089, 19.581], [0.225, 5.145, 19.614], [5.448, 1.334, 21.665], [3.697, 6.632, 23.596], [3.758, 10.454, 19.895], [0.164, 7.696, 19.884], [5.413, 10.239, 18.016], [1.954, 9.119, 21.837], [5.484, 6.303, 19.488], [3.746, 2.518, 19.941], [7.2, 4.192, 23.67], [9.019, 4.95, 17.783], [3.696, 4.19, 23.671], [0.203, 8.002, 22.117], [5.448, 5.34, 23.235], [8.948, 3.859, 21.854], [8.969, 10.104, 17.856], [3.705, 9.428, 23.655], [8.952, 0.078, 23.243], [0.277, 9.048, 18.159], [5.447, 3.86, 21.859], [0.202, 4.192, 23.664], [7.202, 7.999, 22.122], [3.715, 3.564, 18.196], [0.199, 6.632, 23.589], [5.445, 6.587, 21.643], [3.656, 7.647, 19.983], [8.902, 6.354, 19.488], [5.457, 9.117, 21.84], [1.952, 6.592, 21.639], [0.218, 2.463, 19.988], [5.709, 3.779, 15.239], [7.197, 1.374, 23.627], [0.204, 9.43, 23.655], [0.202, 1.373, 23.616], [8.904, 1.022, 19.543], [3.704, 8.0, 22.119], [7.197, 6.632, 23.598], [8.618, 6.135, 16.11], [7.191, 5.239, 19.676], [2.029, 2.213, 18.007], [6.711, 6.237, 15.821], [8.944, 6.588, 21.64], [7.206, 9.429, 23.661], [9.566, 7.305, 14.873], [3.632, 5.158, 19.444], [8.838, 7.544, 17.736], [1.951, 5.34, 23.228], [4.636, 0.86, 15.218], [7.197, 2.746, 22.152], [3.6, 9.104, 16.357], [7.129, 9.059, 18.1], [8.949, 5.34, 23.23], [1.932, 7.522, 17.896], [7.276, 7.743, 19.912], [5.455, 0.078, 23.244], [1.955, 1.336, 21.664], [0.046, 3.564, 18.308], [8.952, 9.117, 21.838], [1.955, 0.078, 23.241], [7.003, 9.594, 16.006], [1.98, 1.0, 19.631], [3.8, 8.982, 18.372], [4.055, 5.862, 15.654], [2.544, 7.367, 15.451], [0.094, 5.937, 13.296], [5.094, 9.436, 15.07], [7.215, 10.398, 19.684], [2.573, 0.677, 16.037], [2.982, 3.175, 15.702], [4.001, 3.405, 13.298], [5.475, 7.683, 18.063], [6.342, 1.724, 15.908], [2.055, 10.118, 18.135], [5.445, 4.87, 17.677], [0.551, 9.431, 16.193], [5.678, 9.854, 12.39], [8.855, 2.422, 18.095], [0.315, 3.11, 15.998], [7.228, 3.658, 18.546], [8.93, 4.516, 14.932], [9.13, 9.696, 15.271], [0.183, 10.45, 19.707]]}, "structure_after_r2SCAN": {"cell_angstrom": [10.5, 10.5, 29.0], "elements": "Si O Si Si Si O O Si O O Si O O O O O Si O Si O O O O Si O Si Si O O O O Si O O O Si Si Si O O O Si Si Si Si O Si O O O O O O Si O O Si O O O O O O O O O Si O O Si O O Hf Hf O O O O Hf O Hf O O O O O O O Hf O O O O Hf Hf O O O Hf Hf O O Hf Hf O O O Hf O O O O O O O Hf Hf O Hf O O O O O O O O Hf O Hf O Hf Hf O O Hf O Hf O Hf O Hf Hf O Gd Gd Mg O Gd O Gd O Gd O O O O O O Mg O Gd O", "tags": "0001010000011000011101010110001101000011101101101010110000110100111010112122212111221112112122221221222122112211222122111122111212112112212211111111111111111111111", "positions_angstrom": [[4.517, 4.554, 6.32], [3.075, 4.313, 7.013], [4.161, 9.939, 6.337], [5.527, 0.587, 11.461], [8.043, 7.101, 6.402], [4.281, 0.631, 10.387], [4.951, 3.144, 5.663], [3.866, 0.668, 8.818], [1.1, 3.578, 8.68], [8.564, 9.489, 8.768], [5.426, 1.963, 6.68], [9.11, 9.85, 11.115], [0.624, 1.021, 11.506], [9.339, 2.092, 8.408], [1.422, 2.11, 6.572], [8.844, 5.83, 5.806], [1.598, 0.598, 7.153], [5.389, 1.733, 12.586], [1.117, -0.187, 12.509], [6.872, 0.593, 10.474], [9.036, 8.365, 6.464], [4.44, 4.759, 11.786], [6.899, 2.22, 7.246], [9.293, 2.42, 14.656], [2.257, 0.732, 8.632], [4.882, 6.155, 11.183], [7.844, 9.832, 10.127], [7.51, 6.721, 7.9], [4.508, 1.939, 8.034], [8.569, 0.456, 6.511], [9.708, 7.139, 11.501], [6.556, 8.337, 12.031], [5.689, 4.797, 7.426], [1.566, 4.173, 17.247], [2.621, 10.382, 6.117], [6.006, 6.187, 8.199], [9.541, 4.578, 6.521], [8.461, 1.982, 7.027], [3.659, 7.242, 11.043], [5.655, 6.024, 9.757], [6.986, 8.492, 10.478], [9.264, 9.726, 7.301], [1.46, 3.696, 15.65], [5.106, 4.927, 15.609], [1.624, 3.633, 7.127], [1.672, 6.838, 12.806], [9.363, 8.563, 12.061], [5.227, 0.574, 5.865], [5.924, 6.893, 12.25], [0.638, 4.596, 6.262], [1.596, 3.496, 12.223], [5.017, 7.252, 7.478], [10.389, 9.324, 13.116], [2.782, 7.904, 12.247], [9.304, 4.631, 8.155], [4.519, 5.859, 5.329], [5.155, 7.275, 5.852], [0.322, 10.137, 7.346], [7.925, 8.513, 12.949], [2.052, 9.272, 11.688], [6.736, 7.377, 5.468], [8.563, 0.972, 14.772], [4.384, 8.617, 5.43], [4.37, 9.854, 7.976], [1.715, 0.556, 13.779], [9.969, 3.387, 10.672], [0.345, 2.569, 11.855], [8.979, 3.137, 6.005], [3.579, 8.224, 13.6], [10.008, 3.449, 9.04], [1.05, 4.907, 14.724], [9.832, 2.736, 13.146], [3.496, 2.1, 21.744], [1.698, 5.692, 19.121], [8.739, 0.689, 21.259], [3.498, 0.728, 23.218], [1.749, 3.218, 21.442], [5.344, 1.921, 17.491], [-0.003, 2.103, 21.74], [6.974, 1.778, 19.675], [5.306, 0.532, 19.153], [0.008, 4.532, 19.324], [5.245, 0.689, 21.258], [3.494, 5.987, 23.189], [3.534, 9.877, 19.517], [-0.066, 7.074, 19.493], [5.188, 9.645, 17.692], [1.751, 8.474, 21.43], [5.23, 5.698, 19.096], [3.583, 1.904, 19.527], [6.997, 3.548, 23.263], [8.859, 4.368, 17.469], [3.493, 3.545, 23.264], [-0.0, 7.358, 21.71], [5.245, 4.696, 22.828], [8.745, 3.215, 21.448], [8.807, 9.474, 17.484], [3.502, 8.784, 23.248], [8.749, -0.567, 22.836], [0.096, 8.416, 17.852], [5.244, 3.216, 21.452], [-0.001, 3.548, 23.257], [6.999, 7.354, 21.714], [3.535, 3.007, 17.806], [-0.004, 5.988, 23.182], [5.242, 5.943, 21.236], [3.441, 7.023, 19.616], [8.67, 5.74, 19.096], [5.254, 8.472, 21.433], [1.749, 5.947, 21.232], [0.039, 1.835, 19.621], [5.31, 3.54, 14.75], [6.994, 0.73, 23.22], [0.001, 8.785, 23.248], [-0.002, 0.729, 23.209], [8.72, 0.386, 19.153], [3.501, 7.355, 21.712], [6.994, 5.988, 23.191], [8.36, 5.494, 15.76], [6.918, 4.629, 19.174], [1.834, 1.685, 17.64], [6.474, 5.799, 15.512], [8.741, 5.944, 21.233], [7.003, 8.785, 23.254], [9.332, 6.459, 14.405], [3.407, 4.526, 19.134], [8.595, 6.91, 17.343], [1.748, 4.696, 22.821], [4.513, 0.366, 15.014], [6.994, 2.102, 21.745], [3.391, 8.602, 16.072], [6.888, 8.444, 17.741], [8.746, 4.696, 22.823], [1.755, 6.964, 17.589], [7.074, 7.115, 19.54], [5.252, -0.566, 22.837], [1.752, 0.691, 21.257], [-0.14, 2.997, 17.993], [8.749, 8.473, 21.431], [1.752, -0.566, 22.834], [6.791, 8.828, 15.715], [1.768, 0.424, 19.239], [3.571, 8.411, 18.056], [3.761, 5.607, 15.102], [2.097, 7.075, 15.103], [0.01, 5.51, 12.722], [4.923, 8.929, 14.888], [7.022, 9.809, 19.282], [2.482, 0.223, 15.741], [2.796, 2.81, 15.454], [3.75, 3.282, 13.104], [5.239, 7.124, 17.732], [6.176, 1.584, 15.089], [1.806, 9.559, 17.762], [4.972, 4.47, 17.208], [0.364, 8.58, 15.847], [5.632, 9.657, 12.329], [8.728, 1.807, 17.725], [0.106, 2.646, 15.715], [7.102, 2.992, 18.146], [8.215, 3.574, 14.996], [8.886, 9.169, 15.075], [-0.018, 9.836, 19.368]]}, "run_times": ["melt and quench of 2 cells with the learned potential PET-MAD, 64 runs (163 atoms): 2,871 to 4,697 s each on 4 vCPUs (AMD EPYC).", "r²SCAN relaxation in VASP, 126 runs (163 atoms): 988 to 4,144 s each on 16 vCPUs (AMD EPYC, Intel Xeon).", "HSE06 single point in VASP, 4 runs (163 atoms): 1,244 to 1,640 s each on 16 vCPUs (AMD EPYC, Intel Xeon)."]}